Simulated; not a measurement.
{"film": "amorphous In–Ga–Zn oxide (In:Ga:Zn = 2:2:1)", "defect": "a proton", "series": "Protons in whole cells of amorphous In–Ga–Zn oxides, from film to film", "method": "Plane-wave PAW DFT in our DFT code, at the one k-point (¼, ¼, ¼) and at the film's own fixed lattice. r²SCAN found the structures, with the middle of a smooth cutoff at 330 eV in the searches and then at 540 eV. HSE06, DD-PBE0 and HISS are single points at those structures, at 510 eV. DD-PBE0 has 1/ε∞ = 0.278 of exact exchange, by the film's calculated ε∞, and HISS is a double range-separated hybrid. An even number of electrons was relaxed without spin, and then tested for a lower magnetic state in r²SCAN, but not in the hybrids. \"HSE06, relaxed\" has each structure converged again in HSE06. The search alone was at the k-point (½, ½, ½). A site is named by the metals about its O in the perfect film. The proton was relaxed from three starts on every O, and from more on the lower ones, with no anneal of the film. The hydride was relaxed in holes throughout the cell, and again about the lowest. A minimum or a hop wasn't kept if its atoms that move over 0.5 Å are 20 or more, and form a chain across the cell, and so join their own images. A glass can relax for good when it's disturbed. So at low or limiting minima the defect was undone and the film relaxed, and any gain of over 0.05 eV was added back there, and at each minimum that is nearer to that film than to the first. That test can miss a gain, so a low site may still owe some of its depth to one. It can also find a gain that a form hadn't taken, which puts that form too high. At −1, H was also searched throughout the cell as a hydroxyl beside two electrons that metals trap, mostly by drawing two metals together as the O between them made way. That search was at (¼, ¼, ¼), and passed over any form whose undoing left the glass itself lower. Each such form has its own correction for images. It had no hops, so how fast it arises is unknown. Hops between those minima were then tried in rounds, the likeliest to carry the flow first, by nudged elastic bands or from guessed saddles, and each saddle was converged and relaxed down both sides. It gets the lesser of their gains, and lies no lower than either. A converged elastic band also joins its own ends, at its top, and a low one that failed to was run longer, with twice the images. A band can step over a narrow saddle or a gain, or pass through a minimum or a hop that spans the cell, and so may join its ends too low. The search paired only minima whose O lie within 3.5 Å in the perfect film, and tried at most two hops between two O. But the film can shift two O together, so a last stage also allowed pairs whose O lie further apart, and any hop that was guessed to be low. It tried those that were likely to lower the way across, in up to six rounds. The long-range barrier is the top of the lowest way that was found from a site to its own periodic image, over the cell's lowest site, without the zero-point energy. The diffusivity D is that of one defect in equilibrium on the whole periodic network, as the mean of three axes. The search aims at the lowest way in any direction, so D is often that of one channel, which repeats from cell to cell. Rates are from harmonic transition-state theory with quantum modes and no thermal expansion, times Skodje and Truhlar's tunnelling factor for a parabolic barrier. A prefactor is one saddle's rate divided by exp(−barrier/kT), so it includes the zero-point energy, which the barrier leaves out. Every method's rate has r²SCAN's prefactor, in which any other mode within 15 cm⁻¹ of zero counts as 15. The modes are the whole cell's, at the search's settings. A site's share of the time includes its vibrations' free energy, and a rate from the lowest site counts only for that site's share. Only the sites and saddles that matter most were converged at 540 eV, and have their own hybrids and modes. The rest keep the search's energies, moved as those moved on average, though a hybrid can reorder them by a few tenths of an eV. A linear fit of ours, of the hybrids' energies to interatomic distances, then picked any further minima of charge +1 that a hybrid might put under the lowest, and up to three of those were converged too. One was passed over if it lay in another relaxed film, or if its own or a neighbour's undoing showed a gain in r²SCAN, or by that fit one of over half its depth in a hybrid. No value is the fit's. It also picked saddles to converge, where their assumed heights made a hybrid's way across seem too low or too high. A step's free energy is never taken as lower than that of either end. Where unconverged minima more than halved D in that way, the weightiest were converged too. A missed hop would make D too low, and a missed deeper site too high. A real film also has rarer and deeper sites than one cell, and other defects that trap, so fewer defects should move more slowly there. A formation energy has the Fermi level at the same method's conduction edge, with the atoms at rest, counts O from ½O₂ and H from ½H₂, and has Kumagai and Oba's correction for a charge's images, as the mean over the cell's converged structures at that charge. The level is the Fermi level at which the lowest forms that were found at the two charges tie, wherever they lie in the cell. It's counted from that edge, so one in the gap is negative. D at the edge is for the Fermi level at the conduction edge, if the proton freely becomes the cell's lowest hydride or, where that was searched, its lowest hydroxyl beside two trapped electrons, which are assumed not to move. It counts H's own three modes in each. A hydride can in fact hop, which may raise it by several decades where the (+1/−1) level is in the gap, while a lower form at −1 would lower it. In, Ga and Zn count as bonded to O within 2.65, 2.35 and 2.5 Å, and to H within 2.45, 2.2 and 2.25. A bond to O is broken or made if it passes that by 0.15 Å on both sides.", "film's_making": "The film is modelled by 8 cubic, periodic and stoichiometric cells of 168 atoms, with no surface and no hydrogen of their own. A learned potential cooled each from a melt, at 10 K/ps from 1,900 to 700 K, at no pressure. r²SCAN relaxed the cells to zero pressure, though a cube keeps a shear stress of about 1 GPa, and aged them: it put a vacancy (neutral, and +2) or a proton at each O, or a hydride beside each metal atom, relaxed, undid that and relaxed again, and kept any form that was over 0.04 eV lower with no O–O or metal–metal bond. A wider search can still find lower ones. A sputtered or ALD film isn't made so, and its structure may differ.", "known_errors": "In six cells of different compositions, r²SCAN's search went on with more starts at every O and about 70% more hops, but within its limits on which minima it pairs. That moved the barrier by at most 0.04 eV (3%), and D at 300 °C by at most 0.4 of a decade. An anneal by a learned potential, of 32 ps at up to 900 K, then led to a deeper site in two, by 0.12 and 0.18 eV (9 and 15% of the barrier, and about a decade in D), or in all six, by up to 0.5, if changes that span the cell count. In 14 cells the lowest site and the two weightiest saddles were converged again in a cell eight times as large, in r²SCAN at the lower cutoff and with no new search. The heights of 27 saddles moved by 0.12 eV (root mean square; 9% of the mean barrier), and by up to 0.3, while 1 didn't converge. None of those cells was of lowered density. Some of a site's depth in a hybrid may be a gain of the film's that r²SCAN lacks. The remaining tests were of single hops in such films. At the full cutoff and with opposite finite differences, 12 hops' r²SCAN prefactors moved by 0.08 of a decade (root mean square; 20%), but the harmonic approximation itself wasn't tested. At the same structures, 31 r²SCAN barriers differed in VASP by 0.05 eV (root mean square; 6%). Against the RPA at the same structures, 36 barriers of defects with H were on average 12% lower in r²SCAN, and 7 to 8% in HSE06 and DD-PBE0, while HISS's scattered by 12%. For 24 of bare vacancies, the root mean square difference was 5% in HSE06 and DD-PBE0, 10% in r²SCAN and 14% in HISS.", "lab_check": "For H⁺ in crystalline In₂O₃, HSE06's diffusivity at 450 °C was 6 times the measured one, within our bar of 30 times, but its activation energy was 44% (0.21 eV) too high, which misses our bar of 25%. In amorphous InGaZnO₄, HSE06's diffusivity (a geometric mean of eight cells) was off from four measured ones by a factor of 12 (from the logarithms' root mean square), within the bar of 30, being about 12 times too low at 100 °C and 19 times too high at 400. Its activation energy was 54% (0.44 eV) over the slope through those four, which misses the bar of 25%, and the other methods' were 46 to 68% over. The search was widened after the first comparison, in which HSE06 had a factor of 14 and 61%. The four are from one study, by way of a later paper's figure, of films rich in H whose ratio we took to be 1:1:1, and don't lie on one line: deuterium's slope up to 200 °C is 0.89 eV, and H's from 300 °C is 1.29. In crystalline ZnO, where we set no bar as measured slopes disagree, HSE06's diffusivity at 300 °C was about 85 times two measured ones, which traps may lower. Models of films' anneals and transistors' drift that were built on like calculations have missed their tests against measurements.", "cell": {"name": "cell 3", "atoms": "In28 Ga28 Zn14 O98", "side_Å": 12.84, "film's_density_g/cm³": 5.88, "defects_per_cm³": "5e+20"}, "search": "438 relaxations and 372 tried hops (12 of them in the last stage) gave 301 minima and 308 saddles that were kept. Of those, 7 sites and 14 tops were converged at 540 eV and kept, which in r²SCAN at 300 °C have 94% of the defect's time and 80% of the resistance. The main ones are given.", "lowest_sites": [{"site": "O 121 (In3Ga)", "hydrogen": [{"nearest_O_Å": 0.994, "next_O_Å": 1.72, "between_those_O_Å": 2.7, "nearest_O's_metals": "Ga at 1.89 Å (4 O), In at 2.17 Å (6 O)", "Bader_charge_e": 0.62}], "film's_change": {"furthest_move": "In by 1.59 Å", "move_over_0.5_Å": "1 In, 1 Zn and 2 O", "bonds_broken": "2 In–O and 1 Zn–O", "bonds_made": "2 In–O"}, "over_the_lowest_eV": {"r²SCAN": 0.0, "HSE06": 0.03, "DD-PBE0": 0.04, "HISS": 0.03, "HSE06, relaxed": 0.04}, "share_of_the_defect's_time_in_r²SCAN": {"100 °C": "70%", "400 °C": "38%"}}, {"site": "O 140 (Zn3)", "hydrogen": [{"nearest_O_Å": 0.983, "next_O_Å": 1.79, "between_those_O_Å": 2.75, "nearest_O's_metals": "Zn at 1.89 Å (3 O), Zn at 2.01 Å (4 O)", "Bader_charge_e": 0.61}], "film's_change": {"furthest_move": "Zn by 1.16 Å", "move_over_0.5_Å": "1 Zn and 1 O", "bonds_broken": "1 In–O and 1 Zn–O", "bonds_made": "2 Zn–O"}, "over_the_lowest_eV": {"r²SCAN": 0.06, "HSE06": 0.0, "DD-PBE0": 0.0, "HISS": 0.0, "HSE06, relaxed": 0.0}, "share_of_the_defect's_time_in_r²SCAN": {"100 °C": "24%", "400 °C": "35%"}}], "lowest_way_across_in_r²SCAN": {"steps": 20, "sites": "O 70 (InGaZn), O 140 (Zn3), O 110 (In2Zn), O 157 (InGaZn), O 138 (InGaZn), O 117 (InGaZn), O 139 (InGaZn), O 125 (InGaZn), O 119 (In2Ga), O 147 (InGa2), O 70 (InGaZn)"}, "limiting_steps": [{"step": "the proton turns on its O", "top": "a saddle", "sites": ["InGaZn"], "H_moves_Å": 1.69, "film's_change": {"furthest_move": "O by 0.66 Å", "move_over_0.5_Å": "1 O", "bonds_broken": "1 In–O"}, "hydrogen": [{"nearest_O_Å": 0.972, "next_O_Å": 2.05, "between_those_O_Å": 2.59, "nearest_O's_metals": "Ga at 1.89 Å (4 O), Zn at 2.05 Å (4 O), In at 2.57 Å (6 O)", "Bader_charge_e": 0.58}], "atoms_within_3.5_Å_of_the_moving_H_xyz": "H 0.00 0.00 0.00; O 0.19 0.40 -0.87; O -1.53 0.92 0.99; Zn -0.51 2.14 -0.06; Zn 0.31 -1.92 1.30; Ga -0.30 -0.79 -2.26; O 1.65 -0.69 1.82; Ga 2.50 0.83 1.25; O -1.62 -2.37 0.99; O 2.68 1.62 -0.39; O 0.96 -3.03 -0.18; Ga -1.43 0.69 2.79; O 1.49 -0.89 -2.80; O -1.49 -2.11 -2.09; In 2.07 1.31 -2.36; O -0.74 -0.94 3.21; In -3.36 0.97 -0.11", "imaginary_wavenumber_cm⁻¹": 339, "over_the_lowest_site_eV": {"r²SCAN": 1.23, "HSE06": 1.23, "DD-PBE0": 1.24, "HISS": 1.27, "HSE06, relaxed": 1.25}, "prefactor_from_r²SCAN's_lowest_site_THz": {"100 °C": 9.0, "200 °C": 8.7, "300 °C": 8.6, "400 °C": 8.7}, "share_of_the_network's_resistance_in_r²SCAN": {"100 °C": "39%", "400 °C": "27%"}}, {"step": "the proton moves to another O", "top": "a saddle", "sites": ["In2Ga", "In2Zn"], "H_moves_Å": 2.94, "film's_change": {"furthest_move": "Zn by 0.39 Å"}, "hydrogen": [{"nearest_O_Å": 1.227, "next_O_Å": 1.26, "between_those_O_Å": 2.42, "nearest_O's_metals": "Zn at 2.05 Å (4 O), In at 2.08 Å (5 O), In at 2.20 Å (6 O)", "Bader_charge_e": 0.59}], "atoms_within_3.5_Å_of_the_moving_H_xyz": "H 0.00 0.00 0.00; O -0.99 -0.62 -0.39; O 0.92 0.86 -0.11; In -0.08 0.51 -2.05; Ga 0.88 1.47 1.63; In -2.66 0.54 0.04; O -0.90 1.55 2.08; Zn -1.27 -2.61 0.02; O 1.34 -1.05 -2.49; O 1.65 0.07 2.55; O -1.51 2.21 -1.46; O -0.94 -2.35 2.09; Zn 0.64 -1.57 2.84; O 0.44 -3.44 -0.31", "imaginary_wavenumber_cm⁻¹": 1145, "over_the_lowest_site_eV": {"r²SCAN": 1.39, "HSE06": 1.39, "DD-PBE0": 1.41, "HISS": 1.5, "HSE06, relaxed": 1.39}, "prefactor_from_r²SCAN's_lowest_site_THz": {"100 °C": 1800.0, "200 °C": 590.0, "300 °C": 320.0, "400 °C": 210.0}, "share_of_the_network's_resistance_in_r²SCAN": {"100 °C": "18%", "400 °C": "13%"}}, {"step": "the proton turns on its O", "top": "a saddle", "sites": ["InGa2Zn"], "H_moves_Å": 1.09, "film's_change": {"furthest_move": "O by 0.35 Å"}, "hydrogen": [{"nearest_O_Å": 0.97, "next_O_Å": 2.13, "between_those_O_Å": 2.9, "nearest_O's_metals": "Ga at 1.95 Å (5 O), Zn at 2.02 Å (5 O), In at 2.31 Å (6 O)", "Bader_charge_e": 0.57}], "atoms_within_3.5_Å_of_the_moving_H_xyz": "H 0.00 0.00 0.00; O -0.10 -0.96 -0.11; O 0.12 1.67 -1.31; O 1.05 1.49 1.15; Ga 1.77 1.07 -0.63; Ga -1.59 -1.10 1.14; O -2.58 -0.12 -0.33; O -0.07 -1.15 2.35; Zn 0.68 -1.84 -1.75; O 2.69 -0.57 0.09; In 1.45 -2.12 1.14; O 1.69 -0.08 -2.28; Ga -0.20 0.61 -2.84; In -1.88 2.14 -0.81; Zn -0.53 2.37 2.05; O -0.96 -1.16 -2.82; O -2.28 2.18 1.20", "imaginary_wavenumber_cm⁻¹": 285, "over_the_lowest_site_eV": {"r²SCAN": 1.24, "HSE06": 1.22, "DD-PBE0": 1.22, "HISS": 1.24, "HSE06, relaxed": 1.23}, "prefactor_from_r²SCAN's_lowest_site_THz": {"100 °C": 13.0, "200 °C": 14.0, "300 °C": 15.0, "400 °C": 15.0}, "share_of_the_network's_resistance_in_r²SCAN": {"100 °C": "16%", "400 °C": "8%"}}, {"step": "the proton turns on its O", "top": "a saddle", "sites": ["InGaZn"], "H_moves_Å": 2.35, "film's_change": {"furthest_move": "O by 0.39 Å"}, "hydrogen": [{"nearest_O_Å": 0.959, "next_O_Å": 2.41, "between_those_O_Å": 3.02, "nearest_O's_metals": "Ga at 1.91 Å (5 O), In at 2.06 Å (6 O)", "Bader_charge_e": 0.56}], "atoms_within_3.5_Å_of_the_moving_H_xyz": "H 0.00 0.00 0.00; O 0.79 -0.18 -0.51; Zn -1.87 0.91 0.86; O -0.59 2.23 0.68; Ga 0.73 -1.43 -1.95; In 2.66 -0.47 0.33; Zn 1.10 2.12 1.49; O -0.48 -0.28 -2.81; O 1.80 -1.38 2.15; O -3.11 0.17 -0.28; O -0.47 -2.99 0.86; In -2.44 0.13 -2.24; O -0.41 -2.89 -1.59; O 2.81 1.29 1.40; O -2.25 0.18 2.54; Ga 0.30 -2.45 2.39", "imaginary_wavenumber_cm⁻¹": 504, "over_the_lowest_site_eV": {"r²SCAN": 1.35, "HSE06": 1.32, "DD-PBE0": 1.3, "HISS": 1.21, "HSE06, relaxed": 1.32}, "prefactor_from_r²SCAN's_lowest_site_THz": {"100 °C": 22.0, "200 °C": 24.0, "300 °C": 26.0, "400 °C": 28.0}, "share_of_the_network's_resistance_in_r²SCAN": {"100 °C": "2%", "400 °C": "6%"}, "sets_the_barrier_in": ["r²SCAN", "HSE06", "HSE06, relaxed"]}, {"step": "the proton moves to another O", "top": "a saddle", "sites": ["InGa2", "In2Ga"], "H_moves_Å": 2.27, "film's_change": {"furthest_move": "In by 0.55 Å", "move_over_0.5_Å": "1 In and 1 O", "bonds_made": "1 In–O"}, "hydrogen": [{"nearest_O_Å": 1.199, "next_O_Å": 1.27, "between_those_O_Å": 2.45, "nearest_O's_metals": "Ga at 1.91 Å (4 O), Ga at 1.93 Å (5 O)", "Bader_charge_e": 0.61}], "atoms_within_3.5_Å_of_the_moving_H_xyz": "H 0.00 0.00 0.00; O -0.90 0.41 -0.68; O 1.10 -0.51 0.40; In 0.53 -1.79 -1.25; Ga -0.40 2.27 -0.67; O 1.03 2.14 0.60; Ga 1.33 -0.50 2.25; In 2.42 0.97 -0.60; O -0.39 -0.39 2.82; O -0.78 -2.78 0.02; Ga -2.14 -0.20 -2.00; O 1.94 -0.41 -2.22; O 1.08 2.21 -1.88; In -2.47 -1.84 0.63; O -0.95 -1.40 -2.78; O -1.71 2.70 0.79; O -2.93 0.00 1.57; In -1.63 1.29 2.64", "imaginary_wavenumber_cm⁻¹": 972, "over_the_lowest_site_eV": {"r²SCAN": 1.44, "HSE06": 1.36, "DD-PBE0": 1.36, "HISS": 1.36, "HSE06, relaxed": 1.36}, "prefactor_from_r²SCAN's_lowest_site_THz": {"100 °C": 310.0, "200 °C": 130.0, "300 °C": 77.0, "400 °C": 55.0}, "share_of_the_network's_resistance_in_r²SCAN": {"100 °C": "1%", "400 °C": "2%"}, "sets_the_barrier_in": ["HISS"]}, {"step": "the proton moves to another O", "top": "a saddle", "sites": ["Zn3", "In2Zn"], "H_moves_Å": 2.0, "film's_change": {"furthest_move": "Zn by 0.45 Å"}, "hydrogen": [{"nearest_O_Å": 1.189, "next_O_Å": 1.36, "between_those_O_Å": 2.49, "nearest_O's_metals": "Zn at 2.05 Å (5 O), In at 2.20 Å (6 O), In at 2.22 Å (6 O)", "Bader_charge_e": 0.61}], "atoms_within_3.5_Å_of_the_moving_H_xyz": "H 0.00 0.00 0.00; O -0.80 0.83 -0.30; O 0.63 -1.20 -0.07; Zn -1.67 -0.96 -0.83; O -0.71 -0.54 2.45; In 0.19 2.29 -1.61; Zn 2.32 -1.53 0.69; O 1.58 0.82 -2.30; Zn 0.08 -3.14 0.03; O -1.26 -0.91 -2.80; Zn 0.83 0.28 3.10; In -2.23 2.36 0.42; O 1.35 2.98 0.01", "imaginary_wavenumber_cm⁻¹": 1165, "over_the_lowest_site_eV": {"r²SCAN": 1.22, "HSE06": 1.31, "DD-PBE0": 1.36, "HISS": 1.54}, "prefactor_from_r²SCAN's_lowest_site_THz": {"100 °C": 16000.0, "200 °C": 4200.0, "300 °C": 2000.0, "400 °C": 1200.0}, "share_of_the_network's_resistance_in_r²SCAN": {"100 °C": "0%", "400 °C": "0%"}, "sets_the_barrier_in": ["DD-PBE0"], "notes": ["Converging it again in HSE06 moved an atom by 1.0 Å, to another structure, so that has no value."]}], "long-range_barrier_eV": {"r²SCAN": 1.35, "HSE06": 1.32, "DD-PBE0": 1.36, "HISS": 1.36, "HSE06, relaxed": 1.32}, "its_range_across_methods": {"eV": 0.04, "percent_of_their_mean": 3}, "that_barrier_plus_the_lowest_site's_formation_energy_eV": {"r²SCAN": 0.12, "HSE06": 0.29, "DD-PBE0": 0.73, "HISS": 0.68, "HSE06, relaxed": 0.32}, "level_(+1/−1)_between_the_lowest_forms,_with_H⁻_alone_at_−1,_from_the_conduction_edge_eV": {"r²SCAN": 1.15, "HSE06": 0.94, "DD-PBE0": 0.53, "HISS": 0.55, "HSE06, relaxed": 0.9}, "that_level_with_the_lower_of_H⁻_and_a_hydroxyl_beside_two_trapped_electrons_eV": {"r²SCAN": 0.64, "HSE06": 0.44, "DD-PBE0": 0.03, "HISS": 0.08, "HSE06, relaxed": 0.4}, "methods_agree_on_that_one's_sign": true, "diffusivity": {"100 °C": {"log10_of_D_in_cm²/s": {"r²SCAN": -18.1, "HSE06": -18.2, "DD-PBE0": -18.3, "HISS": -18.8, "HSE06, relaxed": -18.3}, "range_in_decades": 0.8, "log10_of_D_at_the_edge": {"r²SCAN": -18.1, "HSE06": -18.2, "DD-PBE0": -18.4, "HISS": -18.9, "HSE06, relaxed": -18.3}, "proton's_over_deuteron's_in_r²SCAN": 2.0}, "200 °C": {"log10_of_D_in_cm²/s": {"r²SCAN": -14.6, "HSE06": -14.8, "DD-PBE0": -14.8, "HISS": -15.3, "HSE06, relaxed": -14.8}, "range_in_decades": 0.6, "log10_of_D_at_the_edge": {"r²SCAN": -14.6, "HSE06": -14.8, "DD-PBE0": -14.9, "HISS": -15.3, "HSE06, relaxed": -14.8}, "proton's_over_deuteron's_in_r²SCAN": 1.7}, "300 °C": {"log10_of_D_in_cm²/s": {"r²SCAN": -12.4, "HSE06": -12.5, "DD-PBE0": -12.5}, "range_in_decades": 0.5, "log10_of_D_at_the_edge": {"r²SCAN": -12.4, "HSE06": -12.5}, "proton's_over_deuteron's_in_r²SCAN": 1.6}, "400 °C": {"log10_of_D_in_cm²/s": {"r²SCAN": -10.8, "HSE06": -10.9, "DD-PBE0": -10.9, "HISS": -11.3, "HSE06, relaxed": -11.0}, "range_in_decades": 0.5, "log10_of_D_at_the_edge": {"r²SCAN": -10.8, "HSE06": -10.9, "DD-PBE0": -11.0, "HISS": -11.3, "HSE06, relaxed": -11.0}, "proton's_over_deuteron's_in_r²SCAN": 1.6}}, "Arrhenius_fit_of_D": {"activation_energy_eV": {"r²SCAN": 1.2, "HSE06": 1.22, "DD-PBE0": 1.22, "HISS": 1.26, "HSE06, relaxed": 1.23}, "log10_of_D0_in_cm²/s": {"r²SCAN": -1.8, "HSE06": -1.8, "DD-PBE0": -1.8, "HISS": -1.9, "HSE06, relaxed": -1.8}}, "notes": ["The defect was undone at 40 minima of charge +1, and the film gained under 0.05 eV at each.", "At 1 of the converged sites and tops the run in relaxed HSE06 failed or moved away, so the HSE06 single point stands in, plus the others' mean change on relaxing."], "run_times": ["rough r²SCAN relaxations of a search, in our DFT code, 46 runs (168 atoms): 42 to 185 s each on 4 vCPUs (AMD EPYC, Intel Xeon).", "rough r²SCAN searches for saddles, from guesses or nudged elastic bands, with their descents, in our DFT code, 120 runs (169 atoms): 679 to 5,039 s each on 4 vCPUs (AMD EPYC, Intel Xeon).", "rough r²SCAN searches for saddles, from guesses or nudged elastic bands, with their descents, in our DFT code, 12 runs (169 atoms): 109 to 607 s each on 8 vCPUs (AMD EPYC, Intel Xeon).", "r²SCAN relaxation and single point, in our DFT code, 7 runs (169 atoms): 12 to 22 s each on one H200.", "single points in HSE06, DD-PBE0, HISS, with the search for lower states, in our DFT code, 17 runs (169 atoms): 38 to 63 s each on one H200.", "HSE06 relaxation and single point, in our DFT code, 6 runs (169 atoms): 23 to 28 s each on one H200.", "the whole cell's rough r²SCAN force constants, by finite differences, in our DFT code, 16 runs (169 atoms): 115 to 163 s each on one H200.", "HSE06 relaxation and single point, in our DFT code (169 atoms): 23 s on one H100.", "r²SCAN saddle search and single point, in our DFT code, 10 runs (169 atoms): 14 to 20 s each on one H200.", "HSE06 saddle search and single point, in our DFT code, 10 runs (169 atoms): 28 to 58 s each on one H200.", "the whole cell's rough r²SCAN force constants, by finite differences, in our DFT code, 5 runs (169 atoms): 140 to 170 s each on one H100.", "the molecule H₂ in each method, in our DFT code (2 atoms): 50 s on one H200.", "r²SCAN saddle search and single point, in our DFT code, 4 runs (169 atoms): 228 to 324 s each on 8 vCPUs (AMD EPYC, Intel Xeon).", "single points in HSE06, DD-PBE0, HISS, with the search for lower states, in our DFT code, 4 runs (169 atoms): 38 to 58 s each on one H100.", "HSE06 saddle search and single point, in our DFT code, 4 runs (169 atoms): 34 to 40 s each on one H100."]}